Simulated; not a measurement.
{"formula": "CeYO2Se", "space_group": "Cm", "property": "band gap", "method": {"name": "HSE06, without phonons or spin–orbit coupling", "program": "dft", "known_error": "We have no test on such magnets, and in our tests on 44 magnetic insulators of 3d metals HSE06 missed the measured gap by 0.7 eV on average."}, "notes": ["The least direct gap is taken within one spin.", "Coordinates of k are in the reciprocal axes of the conventional cell.", "The remaining notes are on the crystal's structure and ground state.", "The crystal's structure is within 0.1 Å of space group Amm2.", "r²SCAN leaves the 4f electron of trivalent Ce at the Fermi level, which can make an insulator a metal. A partly filled 4f shell has several states in r²SCAN, and a calculation can end in one that is up to 0.1 eV per atom above the lowest.", "r²SCAN can choose the wrong magnetic order, or give one to a crystal that really has none."], "caution": "The crystal's structure or ground state is in some doubt; see the notes after the results.", "structure": {"cell": {"a": 12.366, "b": 3.908, "c": 4.092, "beta": 90.12}, "sites": [["Ce", "2a", 0, 0, 0], ["Y", "2a", 0.3174, 0, 0.5025], ["O", "2a", 0.387, 0, 0.0033], ["O", "2a", 0.9059, 0, 0.5037], ["Se", "2a", 0.6344, 0, 0.5069]], "relaxed_in": "r²SCAN", "starting_structure": "a calculated one from the Alexandria database"}, "values": {"band_gap_eV": 3.03, "gap_type": "indirect", "valence_top_at": "zone-boundary point k = (1, 0, 0)", "conduction_bottom_at": "zone-boundary point k = (1, 0, −0.5)", "least_direct_gap_eV": 3.14, "least_direct_gap_at": "zone-boundary point k = (1, 0, 0)"}, "ground_state": {"method": "r²SCAN", "program": "dft", "energy_above_hull_meV_per_atom": 0, "band_gap_eV": 0.59, "magnetic_order": "ferromagnetic", "kind_of_order_is_decided_in_this_method": false}, "notes_on_the_results": {"notes": ["Both edges belong to the majority spin.", "The remaining notes are on the crystal's structure and ground state.", "The crystal's relaxation began in space group I4mm with 5 atoms in the primitive cell, and didn't keep that symmetry.", "The magnetic order is undecided, since the lowest states are too close to rank with confidence.", "The gap depends on the order: in r²SCAN and on the same k-points, another state, with opposed spins and no net moment, has a gap that is 0.06 eV wider."]}, "run_times": {"this_property": ["HSE06 single point with band energies (5 atoms, 72 k-points, bands at 5 k-points, spin-polarised): 6.6 min on 16 vCPUs (Intel Xeon)."]}}